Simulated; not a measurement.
{"formula": "Tl2Mn2CrS6", "space_group": "C2/m", "property": "magnetic ground state among collinear orders", "method": {"name": "r²SCAN", "program": "dft", "known_error": "On metals of V to Ni other than oxides and halides in our tests, it told rightly whether a magnet has a net moment or is an antiferromagnet in 82 of 96, made strong magnets' net moments 14% too large on average, and gave moments to 13 of 22 that have no magnetic order. Its competing phases and elements may have used any of our builds. Put on one zero, their energies agreed within 0.13 meV per atom in nine of ten, but about one magnetic run in fifty ended in another state."}, "notes": ["The moments are spins alone, and a site's is that within a sphere whose radius is about 0.4 of its atom's shortest bond.", "A label such as S1 counts that element's sites, in the structure's order.", "The values with spin–orbit coupling rest on a further run, with no atom moved and the spins started along c. All the others leave it out.", "The polarisation is averaged over about 0.1 eV.", "Without a U, r²SCAN can turn an insulating sulfide or selenide with moments into a metal, as r²SCAN did GaV₄S₈ in our tests, though most such metals had no gap in HSE06 either.", "r²SCAN can give a metal moments that are too large, or that the real one lacks, and can choose the wrong order."], "caution": "Some of these results are doubtful; see the notes after them.", "structure": {"cell": {"a": 6.112, "b": 10.537, "c": 7.701, "beta": 104.97}, "sites": [["Tl", "4g", 0, 0.1651, 0], ["Mn", "4h", 0, 0.3322, 0.5], ["Cr", "2c", 0, 0, 0.5], ["S", "4i", 0.2794, 0, 0.3268], ["S", "8j", 0.2237, 0.1669, 0.6756]], "relaxed_in": "r²SCAN", "starting_structure": "a calculated one from the Alexandria database"}, "values": {"magnetic_order": "ferromagnetic", "kind_of_order_is_decided_in_this_method": true, "net_moment_μB_per_formula_unit": 10.0, "magnetisation_T": 0.49, "site_moments_μB": {"Mn": 3.5, "Cr": 2.76, "S1": -0.1, "S2": -0.1}, "spin_polarisation_at_fermi_level_percent": 100, "whole_band_gap_of_the_insulating_spin_eV": 1.16, "with_spin_orbit": {"sizes_of_spin_moments_μB": {"Mn": 3.5, "Cr": 2.76}, "net_spin_moment_μB_per_formula_unit": 9.98}, "without_it_on_the_same_k_points": {"sizes_of_spin_moments_μB": {"Mn": 3.5, "Cr": 2.76}, "net_spin_moment_μB_per_formula_unit": 10.0}, "list_of_orders": [{"order": "parallel spins", "energy_meV_per_magnetic_atom": 0}, {"order": "spins opposed in none of the Cr–Mn pairs at 3.50 Å, none of the Mn–Mn pairs at 3.51 Å and half at 7.70 Å", "energy_meV_per_magnetic_atom": 15.8}, {"order": "spins opposed in all of the Cr–Mn pairs at 3.50 Å, all of the Mn–Mn pairs at 3.51 Å and none at 7.70 Å", "energy_meV_per_magnetic_atom": 39}, {"order": "Cr opposed to Mn (spins opposed in all of the Cr–Mn pairs at 3.50 Å, none of the Mn–Mn pairs at 3.51 Å and none at 7.70 Å)", "energy_meV_per_magnetic_atom": 44}]}, "ground_state": {"method": "r²SCAN", "program": "dft", "energy_above_hull_meV_per_atom": 5}, "notes_on_the_results": {"notes": ["By their coarse meshes of k-points, the list's energies can be several meV off.", "This is the lowest state found from 15 collinear starts. The list's distances and energies, per Mn or Cr atom, are from rougher runs with fewer k-points, on the structure relaxed from parallel spins. With the two compared states relaxed and with the full k-points, the best other state of short period (spins opposed in all of the Cr–Mn pairs at 3.50 Å, all of Mn–Mn at 3.51 Å and none at 7.70 Å) lies 29 meV per Mn or Cr atom higher. An order that turns over less often, as with two layers up and two down, or unevenly, as with one spin in four, lies closer to parallel spins, at +16.0 meV per Mn or Cr atom with the full k-points, but isn't counted as the best other state. The list leaves out further states, from +44 up.", "It is a half-metal, with its gap in the minority spin."]}}